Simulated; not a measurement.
{"formula": "TiNbZn", "space_group": "C2/m", "property": "magnetic moments under pressure", "method": {"name": "r²SCAN, from cells of slightly less and more volume with the shape and atoms relaxed, at 0 K", "program": "dft", "known_error": "In our tests of r²SCAN on three strongly magnetic metals, the net moment's fall with pressure was within 12% of the measured one in two of them, but three times too small in YFe₂, and in 29 crystals whose d ln m/d ln V was 1 or more, another meta-GGA found no magnetic order in half, and typically differed by a factor of two in the rest."}, "notes": ["The remaining notes are on the crystal's structure and ground state.", "r²SCAN can give a metal moments that are too large, or that the real one lacks, and can choose the wrong order."], "values": {"log_moment_slope_with_log_volume": 1.97, "hydrostatic_bulk_modulus_GPa": 130}, "structure": {"cell": {"a": 13.229, "b": 2.737, "c": 5.557, "beta": 102.02}, "sites": [["Ti", "4i", 0.1618, 0, 0.0784], ["Nb", "4i", 0.1613, 0, 0.5812], ["Zn", "4i", 0.5, 0, 0.2457]], "relaxed_in": "r²SCAN", "starting_structure": "a calculated one from the Alexandria database"}, "ground_state": {"method": "r²SCAN", "program": "dft", "energy_above_hull_meV_per_atom": 74, "magnetic_order": "antiferromagnetic"}, "notes_on_the_results": {"notes": ["With 2% less and more volume (steps of 0.02 in ln V), and the shape and atoms relaxed, in the same magnetic order, the pressure changes by +2.72 and −2.50 GPa, which is a bulk modulus of 130 GPa. Each 1% of volume changes a by 0.34%, b by 0.28% and c by 0.38%, and the angles too.", "The integral of the spin density's size, which is 0.34 μB per atom, changes by −3.99% when squeezed and by +3.88% when stretched, so d ln m/d ln V is 1.97.", "The remaining notes are on the crystal's structure and ground state.", "The crystal's relaxation began in space group P-1 with 6 atoms in the primitive cell, and ended within 0.03 Å of the higher symmetry of space group C2/m."]}, "run_times": {"this_property": ["r²SCAN relaxation in a fixed cell, 11 runs (12 atoms, 504 k-points, spin-polarised): from 67 s (2 steps) to 2.6 min (4 steps) on 16 vCPUs (Intel Xeon), summing to 20 min."]}}